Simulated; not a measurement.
{"formula": "NiAu3Zn", "space_group": "Cmcm", "property": "electric field gradients and quadrupole couplings", "method": {"name": "r²SCAN", "program": "our DFT code", "known_error": "These runs use's own PAW data, which differ from the ground state's."}, "notes": ["The gradients are for atoms at rest. Vzz is the tensor's principal value of largest size. A coupling is the size of eQVzz/h, for the isotope's tabulated quadrupole moment Q (Stone, IAEA, INDC(NDS)-0833, 2021). A site's number counts its element's sites in the structure's order.", "Spin–orbit coupling is left out, which can move the gradients at and beside Au. In our tests it moved some heavy elements' by next to nothing, and Bi's in Bi₂Se₃ by over half."], "caution": "Some of these results are doubtful; see the notes after them.", "structure": {"cell": {"a": 4.119, "b": 17.988, "c": 4.116}, "sites": [["Ni", "4c", 0, 0.1541, 0.25], ["Au", "4c", 0, 0.5598, 0.25], ["Au", "4c", 0, 0.7504, 0.25], ["Au", "4c", 0, 0.9416, 0.25], ["Zn", "4c", 0, 0.3463, 0.25]], "relaxed_in": "r²SCAN", "starting_structure": "a calculated one from the Alexandria database"}, "values": {"sites": {"Ni": {"Vzz_1e21_V_per_m2": -1.63, "asymmetry": 0.11, "isotope": "61Ni", "quadrupole_coupling_size_MHz": 6.37, "highest_NQR_line_MHz": 3.19}, "Au1": {"Vzz_1e21_V_per_m2": -6.77, "asymmetry": 0.13, "Vzz_axis": "along a", "isotope": "197Au", "quadrupole_coupling_size_MHz": 89.5, "highest_NQR_line_MHz": 44.9}, "Au2": {"Vzz_1e21_V_per_m2": 6.5, "asymmetry": 0.1, "Vzz_axis": "along b", "isotope": "197Au", "quadrupole_coupling_size_MHz": 85.9, "highest_NQR_line_MHz": 43.0}, "Au3": {"Vzz_1e21_V_per_m2": -5.81, "asymmetry": 0.4, "Vzz_axis": "along c", "isotope": "197Au", "quadrupole_coupling_size_MHz": 76.9, "highest_NQR_line_MHz": 39.5}, "Zn": {"Vzz_1e21_V_per_m2": -0.18, "asymmetry": 0.64, "isotope": "67Zn", "quadrupole_coupling_size_MHz": 0.53, "highest_NQR_line_MHz": 0.149}}}, "ground_state": {"method": "r²SCAN", "program": "our DFT code", "energy_above_hull_meV_per_atom": 39, "magnetic_order": "none"}, "notes_on_the_results": {"notes": ["By Löwdin's projections in our DFT code, Au1's d orbitals hold 9.77 electrons, and dxy + dx²−y² − (dxz + dyz)/2 − dz² is +0.01, with z along the axis of Vzz; Au2's d orbitals hold 9.75 electrons, and dxy + dx²−y² − (dxz + dyz)/2 − dz² is 0.00, with z along the axis of Vzz; Au3's d orbitals hold 9.76 electrons, and dxy + dx²−y² − (dxz + dyz)/2 − dz² is 0.00, with z along the axis of Vzz. These counts move charge from anions to cations, so they compare only between sites with like neighbours, and to about 0.03 electron. A positive imbalance makes Vzz more positive, but uneven p orbitals, which aren't counted, often outweigh it.", "The gradient at Au1, Au2 and Au3 is less sure than the known error says. Those of linear gold(I) were 11 to 38% too small, and those of square-planar gold(III) up to 1.9 mm/s off, most of all where the measured one is near zero.", "The gradient at Ni is less sure than the known error says. In our repeats of gradients over 0.3 × 10²¹ V/m² that passed our other checks, our DFT code's and VASP's sizes differed by over a quarter at 17 of 48 sites of Ni, against 4% of the sites of most other elements.", "At Ni and Zn, a coarser mesh of k-points may change the gradient by up to a quarter, or by 0.04 × 10²¹ V/m² where it is small."]}, "run_times": {"this_property": ["Our DFT code, r²SCAN single point with electric field gradients (10 atoms, 2,720 k-points): 23 s on 16 vCPUs (Intel Xeon).", "Our DFT code, r²SCAN single point with electric field gradients on a coarser k-mesh as a check (10 atoms, 1,404 k-points): 79 s on 4 vCPUs (Intel Xeon).", "Our DFT code, r²SCAN single point (10 atoms, 576 k-points): 59 s on 4 vCPUs (AMD EPYC).", "Together these used 15 vCPU-minutes."]}}